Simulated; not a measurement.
{"formula": "BaLa2GeN4", "space_group": "Cmcm", "property": "orbital make-up of the electronic states", "method": {"name": "r²SCAN, with Löwdin's projections of the states", "program": "our DFT code", "known_error": "In our tests on 61 crystals, our DFT code and VASP agreed within 0.05 eV on a centre and 1 point on a share nine times in ten, but another choice of orbitals often changes a share by 10 to 60% of itself, and typically moves a centre by 0.1 eV, or by 0.3 for an early metal's d and 0.7 for a metal's p."}, "notes": ["Our DFT code projects the states on free atoms' orbitals, made orthogonal by Löwdin's method, and our own script averages over energy, so counts and shares are approximate.", "A shell's centre is the mean energy of the middle 80% of its filled states, over all its element's atoms, and its marks are the means around their 10% and 90% points. Its count includes its share of the bonds, so a formally empty shell has one too.", "What a shell has below the lowest energy that is counted, as in the 2s bands of N, O and F, is left out, so its count can be short.", "Energies are from the valence-band top, and states are counted down to −12 eV, or −17 for Ba 5p and Ge 4s. A shell may have gaps between its marks, so its centre is a mean and needn't be a level. Weight in a distant band can pull a mark far out, and the centre too.", "The shares of the highest filled and the lowest empty state are means over any states that are degenerate with them. Those within 0.3 eV can differ, since a flatter band nearby can outweigh that state.", "The rest of the states lies in shells that aren't named, such as most elements' outer s, or in no orbital, as between the atoms. Most metals' empty p shells aren't projected on, so their neighbours' counts and shares take in part of that weight.", "The empty d shell of Ba is projected on for the shares, and not for the counts.", "The d shells of Ba and La are wide enough to take in part of the neighbours' states, so their weight in the filled states can be too high.", "The f shell of La is empty in the free atom, so its count is mixed in from other states, and its weight in the filled states depends much on the projection.", "These states are calculated without spin–orbit coupling, which would split Ba 5p."], "values": {"filled_shells": {"Ba 5p": {"electrons_per_atom": 5.9, "centre_eV": -12.56, "lower_mark_eV": -13.6, "upper_mark_eV": -12.0}, "La 5d": {"electrons_per_atom": 1.5, "centre_eV": -1.99, "lower_mark_eV": -6.3, "upper_mark_eV": -0.5}, "La 4f": {"electrons_per_atom": 0.2, "centre_eV": -1.16, "lower_mark_eV": -4.6, "upper_mark_eV": -0.3}, "Ge 4s": {"electrons_per_atom": 1.0, "centre_eV": -9.88, "lower_mark_eV": -16.6, "upper_mark_eV": -5.9}, "Ge 4p": {"electrons_per_atom": 1.3, "centre_eV": -3.58, "lower_mark_eV": -5.1, "upper_mark_eV": -2.5}, "N 2p": {"electrons_per_atom": 4.1, "centre_eV": -1.71, "lower_mark_eV": -4.1, "upper_mark_eV": -0.4}}, "shares_within_0.3_eV_of_the_valence_band_top_percent": {"N 2p": 76, "La 5d": 9, "Ba 5d": 3, "La 4f": 3, "the rest": 9}, "shares_within_0.3_eV_of_the_conduction_band_bottom_percent": {"Ba 5d": 33, "Ge 4p": 17, "La 5d": 16, "N 2p": 15, "Ge 4s": 9, "La 4f": 2, "the rest": 8}, "shares_of_the_highest_filled_state_percent": {"N 2p": 78, "La 5d": 7, "Ba 5d": 5, "La 4f": 2, "the rest": 8}, "shares_of_the_lowest_empty_state_percent": {"Ba 5d": 37, "La 5d": 19, "Ge 4p": 15, "N 2p": 12, "Ge 4s": 9, "La 4f": 1, "the rest": 6}}, "structure": {"cell": {"a": 3.611, "b": 12.745, "c": 12.383}, "sites": [["Ba", "4c", 0, 0.0901, 0.25], ["La", "8f", 0, 0.3695, 0.0412], ["Ge", "4c", 0, 0.8145, 0.25], ["N", "4a", 0, 0, 0], ["N", "4c", 0, 0.4022, 0.25], ["N", "8f", 0, 0.2623, 0.6254]], "relaxed_in": "r²SCAN", "starting_structure": "a calculated one from the Alexandria database"}, "ground_state": {"method": "r²SCAN", "program": "our DFT code", "energy_above_hull_meV_per_atom": 51, "magnetic_order": "none"}, "notes_on_the_results": {"notes": ["The highest energy at which Ba 5p holds most of the states is −11.90 eV, with no empty range between that and the next filled states.", "The remaining notes are on the crystal's structure and ground state.", "At its size, the gap in r²SCAN is typically 20 to 40% too narrow, by our tests, and can be under half the real one."]}, "run_times": {"this_property": ["Our DFT code, r²SCAN single point with density of states, 2 runs (16 atoms, 243 k-points, 1,280-point k-mesh for the density of states): 43 to 51 s each on 16 vCPUs (AMD EPYC).", "Of these, the runs added for the analysis of the shells (methods run: r²SCAN) used 11 vCPU-minutes.", "Of these, the runs added for the analysis of the band edges (methods run: r²SCAN) used 14 vCPU-minutes.", "A calculation may also rest on runs that weren't added for it."]}}